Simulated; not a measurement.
{"formula": "V2O3F3", "space_group": "P1", "property": "orbital make-up of the electronic states", "method": {"name": "r²SCAN+U (U = 1 eV on V), with Löwdin's projections of the states", "program": "our DFT code", "known_error": "In our tests on eleven compounds of Cr to Ni, VASP's U, which acts on other orbitals than our DFT code's, gave the d states 1 to 9 points more of the valence edge, in one made the lowest empty state another band's, and moved the d states' centre up by up to 0.4 eV and the anion's p down by up to 0.6 in the five where those were compared, while another choice of orbitals often changes a share by 10 to 60% of itself."}, "notes": ["Our DFT code projects the states on free atoms' orbitals, made orthogonal by Löwdin's method, and our own script averages over energy, so counts and shares are approximate.", "A shell's centre is the mean energy of the middle 80% of its filled states, over all its element's atoms, and its marks are the means around their 10% and 90% points. Its count includes its share of the bonds, so a formally empty shell has one too.", "What a shell has below the lowest energy that is counted, as in the 2s bands of N, O and F, is left out, so its count can be short.", "Energies are from the valence-band top, and states are counted down to −12 eV. A shell may have gaps between its marks, so its centre is a mean and needn't be a level. Weight in a distant band can pull a mark far out, and the centre too.", "The U lowers the filled states of the shell that it acts on and raises the empty ones, so these figures depend on its size.", "The shares of the highest filled and the lowest empty state are means over any states that are degenerate with them. Those within 0.3 eV can differ, since a flatter band nearby can outweigh that state.", "The rest of the states lies in shells that aren't named, such as most elements' outer s, or in no orbital, as between the atoms. Most metals' empty p shells aren't projected on, so their neighbours' counts and shares take in part of that weight.", "The remaining notes are on the crystal's structure and ground state.", "r²SCAN+U can choose the wrong magnetic order, or give one to a crystal that really has none.", "A U can give moments to a compound with one d electron that really has none, as it does the metal SrVO₃, and VO₂, whose ions really pair."], "caution": "The crystal's structure or ground state is in some doubt; see the notes after the results.", "structure": {"cell": {"a": 5.11, "b": 5.175, "c": 5.269, "alpha": 60.15, "beta": 88.24, "gamma": 59.7}, "sites": [["V", "1a", 0, 0, 0], ["V", "1a", 0.4961, 0.9881, 0.5217], ["O", "1a", 0.146, 0.0537, 0.2204], ["O", "1a", 0.2335, 0.064, 0.7147], ["O", "1a", 0.7937, 0.9183, 0.7086], ["F", "1a", 0.3146, 0.4781, 0.2035], ["F", "1a", 0.6366, 0.4939, 0.7181], ["F", "1a", 0.7194, 0.8965, 0.2228]], "relaxed_in": "r²SCAN+U (U = 1 eV on V)", "starting_structure": "a calculated one from the Materials Project"}, "values": {"filled_shells": {"V 3d": {"electrons_per_atom": 2.9, "centre_eV": -4.07, "lower_mark_eV": -6.3, "upper_mark_eV": -0.5}, "O 2p": {"electrons_per_atom": 4.6, "centre_eV": -3.45, "lower_mark_eV": -5.6, "upper_mark_eV": -1.8}, "F 2p": {"electrons_per_atom": 5.6, "centre_eV": -4.81, "lower_mark_eV": -6.5, "upper_mark_eV": -2.9}}, "shares_within_0.3_eV_of_the_valence_band_top_percent": {"V 3d": 83, "F 2p": 12, "O 2p": 4, "the rest": 1}, "shares_within_0.3_eV_of_the_conduction_band_bottom_percent": {"V 3d": 72, "O 2p": 20, "F 2p": 5, "the rest": 3}, "shares_of_the_highest_filled_state_percent": {"V 3d": 80, "F 2p": 14, "O 2p": 4, "the rest": 2}, "shares_of_the_lowest_empty_state_percent": {"V 3d": 77, "O 2p": 16, "F 2p": 3, "the rest": 3}}, "ground_state": {"method": "r²SCAN+U", "program": "our DFT code", "energy_above_hull_meV_per_atom": 23, "magnetic_order": "antiferromagnetic"}, "notes_on_the_results": {"notes": ["The remaining notes are on the crystal's structure and ground state.", "Another structure of this formula, one from the Materials Project in space group P1 too but with its atoms arranged differently, lies 11 meV per atom below the crystal.", "The electrons with a U may settle in several states, and this is the lowest that a search found in this cell."]}, "run_times": {"this_property": ["Our DFT code, r²SCAN+U single point with density of states (16 atoms, 100 k-points, 968-point k-mesh for the density of states, spin-polarised): 2.6 min on 16 vCPUs (Intel Xeon)."]}}